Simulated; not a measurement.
{"formula": "LiSr2NH2", "space_group": "Pnma", "property": "lattice thermal conductivity", "of": {"temperature_K": 600}, "method": {"name": "the phonons' Boltzmann equation with three-phonon, four-phonon and isotope scattering, and wave-like tunnelling between branches, on forces from r²SCAN", "program": "The DFT code, phono3py 4.13 and FourPhonon 1.3, with our own scripts for the force constants", "known_error": "In our tests near 300 K, some in PBEsol, crystals that were too anharmonic for this method or had imaginary modes came out at 0.3 to 4 times the measured value."}, "notes": ["The crystal is taken as perfectly ordered, and any mixing of its elements on one kind of site, as in a solid solution, would usually lower the conductivity, and greatly if their masses differ widely.", "An element's sites are numbered in the order in which the structure lists them.", "Wavevectors q are in the reciprocal axes of the conventional cell.", "The remaining notes are on the crystal's structure and ground state.", "The gap in r²SCAN is typically 20 to 30% too narrow, by our tests."], "caution": "Some of these results are doubtful; see the notes after them.", "values": {"conductivity_W_per_m_K": null}, "structure": {"cell": {"a": 7.23, "b": 3.797, "c": 14.646}, "sites": [["Li", "4c", 0.1199, 0.25, 0.2264], ["Sr", "4c", 0.1181, 0.25, 0.916], ["Sr", "4c", 0.1403, 0.25, 0.6043], ["N", "4c", 0.1278, 0.25, 0.0951], ["H", "4c", 0.1149, 0.25, 0.4308], ["H", "4c", 0.3575, 0.25, 0.7722]], "relaxed_in": "r²SCAN", "starting_structure": "a calculated one from the Materials Project"}, "ground_state": {"method": "r²SCAN", "program": "dft", "energy_above_hull_meV_per_atom": 46, "magnetic_order": "none"}, "notes_on_the_results": {"notes": ["The conductivity isn't settled, since at 600 K the calculated widths of its phonons are on average 12.1% of their frequencies, and we trust this perturbation theory only up to 8%. The fitted force constants give no imaginary phonon.", "The solution itself came to 1.90 W/(m K), as a mean over directions. That and the figures below may be far off, and count as no values. In our tests, crystals that were too anharmonic mostly came out at 0.4 to 0.9 times their measured conductivities, but CuI at 4 times. The force constants were fitted to the forces in 58 randomly displaced supercells, with Born charges found by perturbation theory with r²SCAN.", "By direction, the solution came to 1.57 W/(m K) along a, 3.01 along b and 1.12 along c.", "The heat capacity is 2.24 MJ/(m³ K). In displacements as large as classical thermal motion's, the cubic forces are 28% of the harmonic ones. The strongest bonds set that figure, which says little of a loosely held atom. Over all the modes, most of which carry little heat, the phonons' widths are on average 12.1% of their frequencies. Four-phonon collisions make 15% of the scattering of those that carry the heat.", "Half of the heat is carried by phonons below 50 cm⁻¹, and nine tenths below 151, in a spectrum that reaches 895. Half is carried by free paths of over 11 nm, in modes that hold 0.97% of the heat capacity. Half is carried by phonons that are faster than 2.5 km/s, and half by those that live longer than 4.2 ps. These medians follow whichever modes still carry the heat, so more scattering can raise them. Those figures are of the mean over directions. In the worst one, half of the heat is carried by modes that hold 0.08% of the heat capacity, and the carriers' velocities have a median component that way of 2.2 km/s, and their lifetimes a median of 11 ps. In the best, those are 0.97%, 2.2 km/s and 3.2 ps.", "By frequency, in steps of 50 cm⁻¹ from zero, the shares of the heat are 47, 32, 11, 3, 0, 1 and 1%, with 4% above 350. By branch, counted from the lowest at each wavevector, the first 6 carry 14, 19, 13, 12, 10 and 6%, and the other 66 together 27%.", "These are the 8 modes with the largest shares of the heat on this mesh of 273 wavevectors, each with its number of equivalent wavevectors, its frequency, speed and lifetime, and their joint share: branch 3 at q = (0, 0, 1/3), ×2, 25 cm⁻¹, 3.1 km/s, 36 ps, 4.0%; branch 4 at q = (0, 1/13, 0), ×2, 37 cm⁻¹, 5.4 km/s, 14 ps, 3.6%; branch 2 at q = (0, 1/13, 0), ×2, 22 cm⁻¹, 3.2 km/s, 38 ps, 3.6%; branch 5 at q = (0, 1/13, 1/3), ×4, 50 cm⁻¹, 4.7 km/s, 9.0 ps, 3.5%; branch 2 at q = (1/7, 1/13, 0), ×4, 31 cm⁻¹, 3.2 km/s, 17 ps, 2.7%; branch 3 at q = (1/7, 0, 0), ×2, 34 cm⁻¹, 4.9 km/s, 12 ps, 2.6%; branch 5 at q = (1/7, 1/13, 1/3), ×8, 54 cm⁻¹, 4.1 km/s, 4.5 ps, 2.2%; branch 1 at q = (1/7, 1/13, 0), ×4, 25 cm⁻¹, 2.9 km/s, 14 ps, 1.9%. The modes nearest Γ also stand for the longer waves that the mesh misses, so their shares, and those of the lowest frequencies, depend on the mesh. The four-phonon rates are sampled at random, so the lifetime and share of a mode that is scattered mostly that way can be far off.", "It would be 15% higher without four-phonon scattering, the same with one isotope of each element, and 1% lower by relaxation times, which treat every collision as resisting the flow. Tunnelling between modes gives 24% of it, or 0.45 W/(m K), which is left out of the shares of the heat above. Our own correction for the longest sound waves, which phono3py's mesh samples poorly, gives 11% of the conductivity. In grains of 100 nm, whose walls scatter every phonon, it is 1.62 W/(m K), or 85% as much. That includes 0.45 W/(m K) of tunnelling, which was calculated again with the walls' scattering added to the modes' widths. Of the heat in those grains, tunnelling aside, half is carried below 58 cm⁻¹ and nine tenths below 172, and the lowest three branches carry 41%. With tunnelling, the conductivity within such a grain is 1.38 W/(m K) along a, 2.58 along b and 0.91 along c. Tunnelling isn't calculated again for the mean values without four-phonon scattering and with one isotope of each element, but is held at 0.45 W/(m K).", "By the fitted force constants, the lowest optical mode at Γ is 26 cm⁻¹, moving the atoms mostly along a, with 91% of its kinetic energy on Sr (46% on Sr1 and 45% on Sr2); and the lowest mode of the waves that double the cell, at q = (0, 0, 1/2), is 17 cm⁻¹, moving the atoms mostly along a, with 90% of its kinetic energy on Sr (45% on Sr1 and 45% on Sr2). Under 40 cm⁻¹ the fit can be off by tens of cm⁻¹, and can hide a weak instability. A mode can be low because its atoms are heavy, so these shares needn't show which atom is held most loosely.", "At 600 K its phonons are strongly damped. Heat then also shifts their frequencies, which is left out, and can change the value by a third or more. Hydrogen's zero-point motion is large, and its effect on the force constants is left out. In our test, r²SCAN gave LiH 1.5 times its measured conductivity, and NaH 3 times a pressed pellet's.", "A separate calculation of its harmonic spectrum, by frozen waves, found no imaginary mode at its own wavevectors."]}, "run_times": {"this_property": ["Drawing of randomly displaced supercells: 2 s on 4 vCPUs (AMD EPYC).", "r²SCAN single point, 62 runs: from 6 s (120 atoms, 2 k-points) to 52 s (120 atoms, 16 k-points) on 16 vCPUs, summing to 18 min.", "r²SCAN DFPT permittivity and Born charges with their ground state (24 atoms, 36 k-points, further k-points of its own for the field's response): 17 s on 16 vCPUs (AMD EPYC).", "phono3py and FourPhonon, phonon Boltzmann transport with three-phonon scattering and randomly sampled four-phonon processes, after a fit of force constants to given forces (24 atoms, 273 three-phonon q-points): 3.8 min on 16 vCPUs (Intel Xeon).", "Together these used 5.8 vCPU-hours."]}}